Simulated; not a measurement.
{"formula": "NaYbS2", "space_group": "R-3m", "property": "relaxed structure and ground state", "method": {"name": "r²SCAN", "program": "dft", "spin_orbit_shift_from": {"band gap": "r²SCAN+SOC", "formation energy": "r²SCAN+SOC"}, "in_general": "The crystal is relaxed with density functional theory in a plane-wave PAW code, using r²SCAN, a meta-GGA functional, with spin. DFT starts from a learned potential's guess (PET-MAD or PET-OMat) where that lies near the starting structure, and from the starting structure too where the guess goes far. A few collinear magnetic orders are tried wherever a moment survives, and the relaxation keeps the starting symmetry unless such an order lowers it. All this is at 0 K, for perfectly ordered crystals, without zero-point energy, spin–orbit coupling, a Hubbard U or long-range dispersion forces.", "caveats": ["r²SCAN binds trivalent Yb too weakly, by about 0.6 eV for each Yb atom beyond its usual error, and divalent YbCl₂ by 0.4, in our tests against measurement. It also puts Yb's filled 4f levels too high, which narrows the gap of a compound of divalent Yb or closes it.", "The ground state's runs didn't search the filling of the open d or f shell, so a state of lower energy, perhaps with a gap, may have been missed."]}, "notes": ["r²SCAN binds trivalent Yb too weakly, by about 0.6 eV for each Yb atom beyond its usual error, and divalent YbCl₂ by 0.4, in our tests against measurement. It also puts Yb's filled 4f levels too high, which narrows the gap of a compound of divalent Yb or closes it."], "structure": {"cell": {"a": 3.95, "c": 19.53}, "sites": [["Na", "3a", 0, 0, 0], ["Yb", "3b", 0, 0, 0.5], ["S", "6c", 0, 0, 0.2415]], "relaxed_in": "r²SCAN", "starting_structure": "a measured one from the Crystallography Open Database", "before_relaxation": {"space_group": "R-3m", "cell": {"a": 3.901, "c": 19.736}, "sites": [["Na", "3a", 0, 0, 0], ["Yb", "3b", 0, 0, 0.5], ["S", "6c", 0, 0, 0.2428]]}}, "values": {"volume_Å3_per_atom": 21.99, "density_g_per_cm3": 4.91, "formation_energy_eV_per_atom": -1.904, "cohesive_energy_eV_per_atom": 4.16, "band_gap_eV": 0.0, "formation_energy_with_spin_orbit_eV_per_atom": -1.929, "band_gap_with_spin_orbit_eV": 0.0, "magnetic_order": "antiferromagnetic", "net_spin_moment_μB_per_formula_unit": 0.0, "largest_atomic_spin_moment_μB": 0.76}, "measured": ["Measured at 293 K: a = 3.901 Å and c = 19.736 Å (Schleid and Lissner, European Journal of Solid State and Inorganic Chemistry 30, 829, 1993; COD 4030532). The relaxed volume is 1.5% larger. In the measured cell, the relaxed fractional coordinates put every atom within 0.03 Å of its measured place."], "notes_on_the_results": {"notes": ["Relaxed NaYbS₂: space group R-3m, 4 atoms in the primitive cell, 21.99 Å³ per atom, 4.91 g/cm³", "Neighbours: Na has 6 S at 2.90 Å [NaS₆ octahedron, angles 86 to 94°]. Yb has 6 S at 2.71 Å [YbS₆ octahedron, angles 86 to 94°]. S has 3 Yb at 2.71 Å and 3 Na at 2.90 Å. The shortest Na–Na distance is 3.95 Å, Yb–Yb 3.95 Å and Na–Yb 3.97 Å.", "Formation energy: −1.904 eV per atom, from bcc Na (space group Im-3m), fcc Yb (space group Fm-3m) and orthorhombic S₈ (space group Fddd).", "Magnetism: antiferromagnetic, with no net moment. Spins are opposed in 2/3 of the Yb–Yb pairs at 3.95 Å. The spins form (110) layers 2.0 Å apart, two up and two down. The moments within atomic spheres, whose radii are about 0.4 of each atom's shortest bond and so grow with it, are Yb ±0.76 μB.", "This is the lowest state found from 11 collinear starts. On the structure relaxed from parallel spins, rougher runs with fewer k-points give the states these energies in meV per Yb, by the share of Yb–Yb pairs that are opposed: this order (2/3 at 3.94 Å, 1/3 at 6.83 Å and 1/3 at 6.92 Å), −8.3; 2/3 at 3.94 Å, 2/3 at 6.83 Å and 1/3 at 6.92 Å, −8.1; 2/3 at 3.94 Å, 1/3 at 6.83 Å and 2/3 at 6.92 Å, −8.1; 2/3 at 3.94 Å, 2/3 at 6.83 Å and 2/3 at 6.92 Å, −7.7; parallel, 0. With each relaxed and with the full k-points, this state lies 8.4 meV per Yb below parallel spins. The list leaves out further states, from −1.2 up.", "Band gap (r²SCAN): none, so it is a metal. The density of states at the Fermi level, averaged over about 0.1 eV, is 0.47 per eV per atom.", "In r²SCAN it is a metal with spin–orbit coupling and without it. The coupling raises the density of states at the Fermi level by 0.06 per eV per atom, to 0.53.", "Spin moments in μB with the coupling (and without it, on the same k-mesh), given without their signs, and started from the ground state's own along c: Yb 0.69 (0.76). Orbital moments aren't counted.", "In r²SCAN the coupling lowers the formation energy by 0.025 eV per atom, to −1.929."]}, "run_times": {"this_calculation": ["r²SCAN single point, 13 runs: from 6 s (4 atoms, 392 k-points, light settings) to 1.9 min (8 atoms, 196 k-points, spin-polarised, light settings) on 4 vCPUs, summing to 7.8 min.", "r²SCAN single point, 4 runs (spin-polarised): from 22 s (16 atoms, 128 k-points, light settings) to 3.2 min (16 atoms, 784 k-points) on 16 vCPUs (AMD EPYC), summing to 5.3 min.", "r²SCAN relaxation, 5 runs (spin-polarised): from 48 s (4 atoms, 500 k-points, 7 steps) to 6.7 min (16 atoms, 784 k-points, 4 steps) on 16 vCPUs (AMD EPYC), summing to 13 min.", "r²SCAN single point with band energies (16 atoms, 784 k-points, bands at 176 k-points, spin-polarised): 2.7 min on 16 vCPUs (AMD EPYC).", "r²SCAN single point with density of states (16 atoms, 60 k-points, 480-point k-mesh for the density of states, spin-polarised): 35 s on 16 vCPUs (AMD EPYC).", "r²SCAN+SOC single point with density of states (16 atoms, 60 k-points, 480-point k-mesh for the density of states): 6.4 min on 16 vCPUs (AMD EPYC).", "Together these used 8.0 vCPU-hours."]}}